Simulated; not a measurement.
{"material": "amorphous SiO₂/largely crystalline HfO₂ with an oxide layer of Tm", "family": "dipole layers between amorphous silica and largely crystalline hafnia", "design": {"dopant": "Tm", "codopant": null, "share": 50}, "added_cations_1e14_per_cm2": {"Tm": 7.26}, "method": "Learned potentials made this structure. NEP89 quenched the two films, and PET-MAD relaxed them, and then, with every mass set to 25 u, melted the middle of the stack at 5000 K, held it at 3200 K for 4.5 ps, cooled it to 1400 K in 9 ps and then to 100 K, and relaxed it. r²SCAN in our DFT code at 500 eV (PAW, Γ point, dipole correction) then relaxed it for up to 12 steps, towards 0.12 eV/Å. Atoms tagged 0 stayed where the potentials put them, and those tagged 2 moved as one body. The undoped stacks' and crystalline oxides' values were calculated beforehand in our DFT code, with the same PAW files. A threshold shift is the vacuum step of a blank, which is the same stack with a layer of HfO₂, less this stack's. The learned potential is poor for open 4f shells, so it melted Lu in place of Tm, and only the DFT relaxation tells the two apart. There Tm is trivalent, with its 4f electrons held in the core, so their levels are left out of the gap.", "check_against_measurements": "This method missed its check: for six elements, differences between mean shifts were 0.32 V off, where 0.25 was allowed and predicting no change gives 0.44. That supports a large change's direction, and not its size. The other quantities are unchecked. No measured shift was compared for Tm.", "limits": "There is no silicon channel, gate metal or fixed charge, and the layer was put at the interface by hand. The potentials have no explicit long-range electrostatics. PET-MAD's energies favour large dipoles more than r²SCAN's do, so it probably exaggerates differences between layers. The slab's free faces can set its gap. The melt's height is fixed by an assumed volume for each oxide, which the added thickness mostly repeats.", "note": "This is one small glass. Its step scatters from glass to glass by 0.6 to 1.2 V, depending on the layer, so only the mean of many is a prediction. A state's shares are as our DFT code divides it among the atoms, and another division would give other shares.", "caution": "Some of these results are doubtful; see the notes after them.", "zero_of_the_shifts": "The blank only adds HfO₂ to HfO₂, which should shift nothing, yet its vacuum step lies 0.26 ± 0.05 V from that of the stack with no layer, for an unknown cause. So the zero of these shifts is unsure by about that much, and those from the blank were mostly more negative than the measured ones.", "threshold_shift_of_all_cells_V": {"mean": -0.266, "standard_error": 0.083, "cells": 126, "mean_from_the_stack_with_no_layer": -0.01}, "r2SCAN": {"vacuum_step_hafnia_less_silica_eV": -0.822, "slab_gap_eV": 4.488, "highest_filled_state_shares": {"O": 0.95, "Si": 0.0, "Hf": 0.03, "Tm": 0.01}, "lowest_empty_state_shares": {"O": 0.43, "Si": 0.01, "Hf": 0.54, "Tm": 0.02}, "threshold_shift_V": -0.737, "largest_force_left_eV_per_angstrom": 0.09, "dopants": {"Tm": {"effective_coordination_number": 5.14, "oxygen_bond_angstrom": 2.207, "share_of_its_oxygens_on_Si": 0.38, "share_of_its_oxygens_on_Hf": 0.72}}, "Si_O_Si_bridges": 40, "oxygens_on_one_Si": 16, "O_O_bonds": 0}, "structure_from_the_learned_potentials": {"cell_angstrom": [10.5, 10.5, 29.0], "elements": "O O Si O O O O Si Si O O Si O O O Si O O Si Si Si O O Si O O O Si O O Si Si O O O O O Si Si O O O Si Si O O Si O O Si O O O O O O O O O Si O Si Si O O O O Si Si O O Si O Hf O Hf O Hf Hf O O Hf Hf O O O O Hf O O O O O O O Hf O Hf O Hf O Hf O O Hf O O Hf O O O Hf O Hf O O O O O Hf O O O Hf O O O O Hf Hf O Hf Hf Hf O O O Hf O O O O O Hf O Tm O O Tm O O Tm O O Tm O Tm Tm O O Tm O O Tm", "tags": "01110100010100111001001000001100110001001010111011101010000110101111011111221112112122221122211211111212211122222222111112111212122112122221122211111111111111111111", "positions_angstrom": [[2.293, 9.936, 7.175], [7.912, 6.427, 10.406], [9.229, 5.478, 10.425], [10.307, 4.957, 11.581], [10.026, 10.475, 7.38], [2.69, 5.266, 10.804], [7.614, 9.796, 6.071], [3.198, 8.731, 6.581], [0.568, 2.601, 8.648], [3.323, 1.451, 12.848], [9.346, 1.275, 5.283], [5.526, 8.993, 11.368], [1.461, 1.271, 8.656], [9.196, 4.045, 5.415], [4.206, 3.085, 10.836], [6.382, 6.431, 9.782], [1.32, 9.109, 12.242], [6.15, 9.936, 8.227], [1.002, 10.329, 8.075], [4.652, 2.425, 12.338], [3.392, 6.002, 7.457], [3.493, 7.612, 7.734], [8.966, 6.868, 16.194], [0.441, 7.893, 5.78], [5.853, 1.203, 6.265], [0.282, 7.858, 7.422], [1.754, 5.787, 7.523], [6.083, 5.442, 6.722], [8.457, 4.076, 9.983], [5.332, 10.385, 10.516], [0.398, 6.431, 8.232], [9.341, 2.633, 6.204], [5.413, 5.332, 10.476], [1.64, 3.447, 12.306], [2.081, 8.043, 5.508], [0.166, 2.857, 7.106], [4.703, 9.292, 6.099], [4.031, 4.562, 10.114], [6.062, 10.117, 6.61], [10.09, 9.16, 5.199], [4.39, 9.564, 18.046], [6.029, 2.026, 8.726], [4.454, 6.72, 15.432], [9.2, 10.286, 5.975], [0.768, 9.602, 9.577], [1.112, 3.806, 9.559], [0.514, 10.019, 11.18], [9.614, 5.577, 7.637], [4.372, 8.717, 12.395], [1.725, 1.878, 12.698], [9.782, 2.009, 9.432], [6.267, 6.156, 8.165], [3.831, 5.235, 15.539], [4.55, 5.86, 6.256], [9.444, 10.134, 11.614], [10.116, 6.56, 5.269], [7.469, 5.895, 5.949], [5.995, 3.833, 6.726], [8.076, 2.392, 7.184], [6.252, 0.58, 9.405], [1.125, 1.048, 11.463], [9.087, 5.544, 6.06], [8.649, 2.508, 10.398], [3.85, 4.76, 8.427], [7.601, 1.152, 10.236], [3.324, 7.761, 14.929], [5.825, 7.873, 10.237], [1.307, 4.43, 11.075], [6.465, 2.39, 7.208], [5.986, 1.52, 12.393], [10.452, 6.422, 9.756], [9.119, 5.859, 14.885], [5.856, 6.513, 14.648], [8.073, 0.087, 19.584], [4.607, 0.442, 21.791], [8.099, 1.704, 23.37], [9.97, 6.908, 19.086], [1.179, 5.877, 19.606], [3.137, 3.121, 18.506], [6.345, 2.855, 23.799], [8.219, 4.59, 18.025], [7.815, 0.568, 12.339], [9.845, 4.29, 22.268], [0.883, 1.744, 14.095], [4.607, 5.692, 21.786], [9.852, 0.413, 23.744], [1.096, 0.447, 21.787], [4.601, 6.951, 23.367], [8.029, 4.605, 14.703], [9.871, 9.905, 20.186], [9.855, 8.105, 23.797], [8.103, 8.42, 21.984], [4.604, 8.419, 21.979], [2.697, 1.525, 19.701], [6.27, 9.808, 20.141], [4.6, 1.704, 23.37], [4.86, 1.982, 18.807], [6.292, 8.76, 17.718], [8.277, 8.842, 18.396], [9.967, 8.218, 17.368], [1.198, 9.43, 18.024], [1.097, 1.705, 23.369], [2.803, 4.471, 20.094], [1.096, 3.171, 21.978], [1.098, 6.955, 23.364], [2.84, 9.582, 20.226], [4.754, 7.387, 16.911], [8.078, 5.844, 19.578], [6.356, 0.414, 23.742], [4.599, 3.166, 21.975], [2.849, 5.662, 23.73], [9.852, 9.542, 22.271], [8.095, 5.697, 21.787], [2.848, 4.285, 22.265], [8.097, 3.17, 21.98], [1.091, 5.695, 21.784], [0.448, 1.601, 18.448], [4.651, 4.41, 18.024], [6.879, 0.331, 17.883], [7.931, 0.788, 16.186], [9.641, 10.097, 16.423], [2.849, 8.102, 23.796], [2.718, 6.942, 18.962], [4.419, 0.267, 19.673], [9.84, 4.441, 20.122], [6.35, 5.662, 23.743], [6.505, 7.032, 18.983], [6.349, 8.104, 23.801], [2.774, 8.497, 17.007], [6.355, 9.537, 22.273], [8.107, 0.447, 21.789], [1.185, 0.161, 19.666], [9.777, 3.258, 18.366], [6.348, 4.289, 22.27], [2.325, 2.824, 16.697], [9.847, 2.856, 23.797], [2.849, 0.413, 23.738], [8.101, 6.952, 23.371], [2.848, 2.854, 23.795], [6.878, 9.197, 12.333], [8.316, 2.053, 19.135], [1.102, 8.422, 21.973], [9.846, 5.663, 23.74], [2.852, 9.538, 22.27], [9.51, 2.355, 16.321], [0.951, 1.014, 16.299], [4.866, 3.603, 13.387], [8.856, 6.882, 13.672], [9.47, 2.99, 14.181], [1.239, 7.164, 16.665], [8.824, 2.433, 12.01], [7.233, 8.027, 14.126], [6.488, 4.573, 20.12], [0.004, 4.934, 14.877], [2.83, 9.385, 13.577], [2.395, 10.006, 15.695], [5.881, 4.17, 15.03], [1.747, 5.013, 16.101], [6.67, 2.516, 16.204], [6.931, 9.289, 15.825], [4.629, 5.95, 19.488], [8.263, 1.035, 14.205], [1.008, 4.532, 18.083], [6.495, 3.164, 18.29]]}, "structure_after_r2SCAN": {"cell_angstrom": [10.5, 10.5, 29.0], "elements": "O O Si O O O O Si Si O O Si O O O Si O O Si Si Si O O Si O O O Si O O Si Si O O O O O Si Si O O O Si Si O O Si O O Si O O O O O O O O O Si O Si Si O O O O Si Si O O Si O Hf O Hf O Hf Hf O O Hf Hf O O O O Hf O O O O O O O Hf O Hf O Hf O Hf O O Hf O O Hf O O O Hf O Hf O O O O O Hf O O O Hf O O O O Hf Hf O Hf Hf Hf O O O Hf O O O O O Hf O Tm O O Tm O O Tm O O Tm O Tm Tm O O Tm O O Tm", "tags": "01110100010100111001001000001100110001001010111011101010000110101111011111221112112122221122211211111212211122222222111112111212122112122221122211111111111111111111", "positions_angstrom": [[2.293, 9.936, 7.175], [7.91, 6.425, 10.395], [9.234, 5.484, 10.447], [10.339, 4.906, 11.543], [10.026, 10.475, 7.38], [2.715, 5.233, 10.824], [7.614, 9.796, 6.071], [3.198, 8.731, 6.581], [0.568, 2.601, 8.648], [3.334, 1.354, 12.707], [9.346, 1.275, 5.283], [5.499, 8.936, 11.297], [1.461, 1.271, 8.656], [9.196, 4.045, 5.415], [4.193, 3.019, 10.725], [6.388, 6.397, 9.775], [1.218, 8.924, 12.142], [6.15, 9.936, 8.227], [1.002, 10.329, 8.075], [4.635, 2.354, 12.22], [3.392, 6.002, 7.457], [3.493, 7.612, 7.734], [8.883, 6.812, 15.782], [0.441, 7.893, 5.78], [5.853, 1.203, 6.265], [0.282, 7.858, 7.422], [1.754, 5.787, 7.523], [6.083, 5.442, 6.722], [8.446, 4.081, 9.988], [5.333, 10.359, 10.488], [0.398, 6.431, 8.232], [9.341, 2.633, 6.204], [5.429, 5.289, 10.472], [1.633, 3.33, 12.209], [2.081, 8.043, 5.508], [0.166, 2.857, 7.106], [4.703, 9.292, 6.099], [4.039, 4.535, 10.099], [6.062, 10.117, 6.61], [10.09, 9.16, 5.199], [4.341, 9.373, 17.798], [6.029, 2.026, 8.726], [4.468, 6.567, 15.246], [9.2, 10.286, 5.975], [0.779, 9.532, 9.512], [1.146, 3.816, 9.512], [0.472, 9.894, 11.103], [9.614, 5.577, 7.637], [4.31, 8.634, 12.264], [1.736, 1.761, 12.582], [9.789, 2.021, 9.425], [6.267, 6.156, 8.165], [3.824, 5.097, 15.322], [4.55, 5.86, 6.256], [9.398, 10.028, 11.477], [10.116, 6.56, 5.269], [7.469, 5.895, 5.949], [5.995, 3.833, 6.726], [8.076, 2.392, 7.184], [6.245, 0.578, 9.388], [1.123, 0.897, 11.387], [9.087, 5.544, 6.06], [8.634, 2.506, 10.367], [3.85, 4.76, 8.427], [7.626, 1.124, 10.151], [3.334, 7.61, 14.771], [5.795, 7.84, 10.152], [1.328, 4.392, 11.04], [6.465, 2.39, 7.208], [5.995, 1.497, 12.281], [10.444, 6.432, 9.753], [9.108, 5.686, 14.571], [5.877, 6.389, 14.474], [8.052, -0.118, 19.356], [4.571, 0.221, 21.525], [8.063, 1.483, 23.104], [9.914, 6.692, 18.794], [1.129, 5.668, 19.345], [3.111, 2.911, 18.258], [6.309, 2.634, 23.532], [8.185, 4.38, 17.768], [7.779, 0.458, 12.209], [9.809, 4.068, 22.001], [0.894, 1.591, 13.966], [4.57, 5.471, 21.519], [9.816, 0.192, 23.478], [1.06, 0.226, 21.52], [4.565, 6.73, 23.101], [8.015, 4.439, 14.516], [9.846, 9.679, 19.932], [9.819, 7.884, 23.531], [8.066, 8.199, 21.717], [4.568, 8.198, 21.712], [2.673, 1.319, 19.466], [6.233, 9.57, 19.871], [4.564, 1.483, 23.104], [4.803, 1.763, 18.529], [6.253, 8.58, 17.532], [8.253, 8.677, 18.131], [9.939, 8.041, 17.105], [1.137, 9.22, 17.791], [1.061, 1.484, 23.102], [2.774, 4.278, 19.818], [1.06, 2.95, 21.711], [1.062, 6.734, 23.097], [2.804, 9.372, 19.96], [4.752, 7.159, 16.756], [8.055, 5.621, 19.329], [6.32, 0.193, 23.475], [4.563, 2.945, 21.709], [2.812, 5.441, 23.463], [9.816, 9.32, 22.004], [8.059, 5.476, 21.52], [2.812, 4.064, 21.998], [8.06, 2.949, 21.713], [1.055, 5.474, 21.517], [0.454, 1.424, 18.232], [4.648, 4.181, 17.74], [6.823, 0.177, 17.696], [7.893, 0.579, 15.998], [9.625, 9.91, 16.178], [2.813, 7.881, 23.529], [2.666, 6.736, 18.68], [4.381, 0.064, 19.421], [9.815, 4.247, 19.866], [6.314, 5.441, 23.477], [6.509, 6.828, 18.756], [6.313, 7.883, 23.534], [2.74, 8.279, 16.828], [6.319, 9.316, 22.006], [8.071, 0.226, 21.522], [1.153, -0.042, 19.427], [9.757, 3.061, 18.105], [6.312, 4.068, 22.003], [2.313, 2.644, 16.447], [9.811, 2.635, 23.531], [2.813, 0.192, 23.471], [8.065, 6.731, 23.105], [2.812, 2.632, 23.529], [6.841, 9.107, 12.264], [8.326, 1.841, 18.91], [1.065, 8.2, 21.707], [9.81, 5.442, 23.473], [2.816, 9.316, 22.004], [9.499, 2.166, 16.147], [0.937, 0.828, 16.115], [4.79, 3.546, 13.255], [8.844, 6.602, 13.278], [9.447, 2.815, 14.053], [1.179, 6.969, 16.411], [8.804, 2.359, 11.96], [7.336, 7.851, 13.997], [6.446, 4.352, 19.856], [-0.015, 4.777, 14.649], [2.758, 9.243, 13.461], [2.367, 9.829, 15.542], [5.871, 4.026, 14.899], [1.745, 4.824, 15.853], [6.678, 2.32, 15.983], [6.877, 9.146, 15.651], [4.613, 5.735, 19.195], [8.279, 0.849, 14.047], [0.966, 4.34, 17.82], [6.484, 2.904, 18.086]]}, "notes_on_the_results": {"known_limit": "Where our DFT code holds a lanthanide's 4f shell in the core, it uses pslibrary's PAW files with an added f projector. That projector was set by agreement with VASP, so a repeat in VASP isn't wholly independent. "}, "run_times": ["melt and quench of 2 cells with the learned potential PET-MAD, 64 runs (164 atoms): 2,026 to 4,630 s each on 4 vCPUs (AMD EPYC, Intel Xeon).", "r²SCAN relaxation in our DFT code, 127 runs (164 atoms): 117 to 1,345 s each on 16 vCPUs (AMD EPYC, Intel Xeon).", "HSE06 single point in our DFT code, 4 runs (164 atoms): 503 to 930 s each on 16 vCPUs (AMD EPYC, Intel Xeon)."]}